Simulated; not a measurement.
{"property": "hyperfine couplings of a paramagnetic defect, as ESR and ENDOR would see them", "host": "wurtzite AlN", "formula": "AlN", "defect": "Ag on a site of Al", "symbol": "Ag_Al", "charge": 0, "spin_S": "1", "method": "Every coupling is calculated by DFT, and not measured, in the plane-wave PAW program VASP 6.6.1 (a patched build), with the tensors as in Szász, Hornos, Marsman and Gali (Phys. Rev. B 88, 075202). Each is under its method's name: the screened hybrid HSE06; DD-PBE0, an unscreened hybrid with a share of 1/ε∞ = 0.236 of exact exchange (with ε∞ from r²SCAN in our DFT code); the meta-GGA r²SCAN; or the GGA PBEsol. With less exact exchange a trapped carrier tends to spread further. The cell has 160 sites, on r²SCAN's lattice from our DFT code, with the Γ point alone, a cutoff of 400 eV and the PAW files Ag_sv_GW, Al_GW and N. The starting structure and the spin came from an earlier search over sites, shapes and spins, in r²SCAN and HSE06 in our DFT code. HSE06 relaxed it at that spin, aiming at forces under 0.05 eV/Å. Each method was then made self-consistent at that one structure and spin, from HSE06's orbitals. To show the one k-point's error, which is probably smaller in the hybrids, PBEsol was also run on a 2×2×2 Monkhorst–Pack mesh. The contact term includes VASP's perturbative term for the core's polarisation at Ag and N, which VASP finds with a GGA's potential in every method. It leaves out the frozen core's polarisation at Al. No zero-field splitting is given, since this method can't give one for spins on heavier atoms or on separate anions. The calculation is scalar-relativistic, with no spin–orbit coupling, and so has no g shift and no orbital term. It has no vibrations either. Nuclear spins, moments and abundances are from EasySpin's table, after Stone (IAEA INDC(NDS)-0658 and 0650).", "lab_check": "For transition-metal guests' own nuclei, the method missed its check against 28 measured couplings: HSE06's median error in a coupling's size was 39%, with 8 within 30%. DD-PBE0's was 39%, r²SCAN's 51% and PBEsol's 48%. Even the 16 d³ and d⁵ ions of V to Fe, which have little orbital moment, were all too small in size in HSE06, by 30 to 57%. The 5 d⁷ and d⁸ ions of Co, Ni and Cu, whose orbital term is left out, were all too large, by 15 to 216%. For nuclei other than transition-metal guests' own, the method passed its check against 73 measured couplings of 45 centres: HSE06's median error in a coupling's size was 7%, with 65 within 30%. DD-PBE0's was 7%, r²SCAN's 10% and PBEsol's 19%. HSE06's median error in 16 measured quadrupole couplings' sizes was 8%, and 58 of 71 centres had the point group of their source's model. Signs weren't checked, and many of the measured values were read from abstracts or from others' tables. Another 8 measured centres have no finished calculation.", "known_error": "In tests in HSE06 on a few centres, the largest coupling of the atom with the most spin changed by up to 7% in a cell twice as large (5 centres, in SiC, AlN, Si₃N₄ and HfO₂), by up to 3% with a higher cutoff and finer grids (9 centres), and by under 1% when relaxed further (10). In the first two of those tests, weaker couplings changed by up to 11% and 6%. All of those were at the Γ point. For five more centres in smaller cells of InGaZnO₄, In₂O₃ and ZnO, three of them at a mean-value point, the higher cutoff and finer grids changed none by over 4%. In narrower gaps the spin reaches further, and the errors are larger: for Se⁺ in Si, in PBEsol, 512 sites on a mesh changed the nearest Si's coupling by about 20%, and a weaker one by over a factor of two. Each PAW file was tested on a few small radicals or free ions, against all-electron X2C in PySCF in the same functional, with the coupling's operator by our own code. Each isotope below has VASP's error in a for the worst test with s-like spin, and for the worst with pure p or d spin, whose a comes from polarisation alone, where there was such a test. Those errors are percentages of the all-electron HSE06 value, and a positive one lies on the side away from zero. With p or d spin, much of r²SCAN's and PBEsol's difference from HSE06 in a is this error in the core's treatment, so b and the atoms' spins compare the functionals more fairly. The field gradients weren't tested in that way. Quadrupole couplings of B, Zn, Ga, Ge and In may be somewhat off. Searching 47 defects again, with three times the random moves, found a state that was over 0.1 eV lower at 5 of their 154 stable charges (3%), all in oxides.", "definitions": "Couplings are for H = S·A·I, with the state's whole spin S, and include the sign of the isotope's magnetic moment. The isotropic part a is the contact term. The axial part b is half of the dipolar principal value of largest size, so an axial tensor has a + 2b along its axis and a − b across it. At g = 2, 28.0 MHz splits a line by 1 mT. Vzz is the electric field gradient's principal value of largest size, and η is |Vxx − Vyy|/|Vzz|. In the methods other than HSE06, b and Vzz are from the principal values whose axes lie nearest to HSE06's. An atom's spin is the net spin, in electrons, of all the space that is nearer to it than to any other atom, so a vacancy's is shared among its neighbours. The parts by angular momentum are those within its PAW sphere, which misses much of a diffuse orbital and can take in some of a neighbour's. Places are in Å from the defect's middle. They and the axes are in the Cartesian frame of the primitive cell below. A small v is a vacancy.", "notes": ["Spin lies in the d shell of Ag. Except in high-spin d⁵ and octahedral d³, the missing orbital term can change its couplings by up to a factor of three, or even their sign.", "The quadrupole coupling of Al may be somewhat too small, through its PAW file."], "structure_in_HSE06": {"in_words": "One Ag lies on a 4-fold site of Al, with 4 N at 2.12 to 2.17 Å.", "atoms_as_element_x_y_z_spin": ["Ag 0.00 0.00 0.00 0.46", "N 1.70 -1.11 -0.60 0.27", "N -0.09 2.03 -0.61 0.12", "N -0.05 -0.05 2.16 0.43", "N -1.79 -1.06 -0.61 0.47"]}, "spin_on_all_atoms_by_element": {"HSE06": {"Ag": 0.46, "Al": 0.03, "N": 1.51}, "DD-PBE0": {"Ag": 0.47, "Al": 0.03, "N": 1.5}, "r²SCAN": {"Ag": 0.47, "Al": 0.04, "N": 1.5}, "PBEsol": {"Ag": 0.47, "Al": 0.07, "N": 1.46}, "PBEsol on the mesh": {"Ag": 0.47, "Al": 0.08, "N": 1.45}}, "isotopes": {"¹⁰⁷Ag": {"I": "1/2", "γ/2π_MHz/T": -1.731, "natural_abundance_percent": 51.839, "tests_on_radicals": {"with pure d spin": {"all_electron_a_in_HSE06_MHz": 108, "VASP's_error_percent": {"HSE06": 2}}, "with s-like spin": {"all_electron_a_in_HSE06_MHz": -1759, "VASP's_error_percent": {"HSE06": 1, "r²SCAN": 1, "PBEsol": 0}}, "VASP's_error_in_b_in_HSE06_percent": 1}}, "¹⁴N": {"I": "1", "γ/2π_MHz/T": 3.078, "Q_barn": 0.02044, "natural_abundance_percent": 99.632, "tests_on_radicals": {"with s-like spin": {"all_electron_a_in_HSE06_MHz": 127, "VASP's_error_percent": {"HSE06": 2, "r²SCAN": 13, "PBEsol": 5}}, "with pure p spin": {"all_electron_a_in_HSE06_MHz": 26.2, "VASP's_error_percent": {"HSE06": 6, "r²SCAN": 67, "PBEsol": 22}}, "VASP's_error_in_b_in_HSE06_percent": 3}}, "²⁷Al": {"I": "5/2", "γ/2π_MHz/T": 11.103, "Q_barn": 0.1466, "natural_abundance_percent": 100.0, "tests_on_radicals": {"with s-like spin": {"all_electron_a_in_HSE06_MHz": 640, "VASP's_error_percent": {"HSE06": -1, "r²SCAN": -5, "PBEsol": 0}}, "with pure p spin": {"all_electron_a_in_HSE06_MHz": -118, "VASP's_error_percent": {"HSE06": 4, "r²SCAN": 11, "PBEsol": -4}}, "VASP's_error_in_b_in_HSE06_percent": 0}}}, "about_the_shells": "No symmetry was imposed on the runs. The approximate point group has those of the crystal's operations that keep the nearby atoms within 0.07 Å (0.2 Å in a flexible network, if its bonds match), and the main spins and their couplings within 15%, in HSE06 or on a mesh if one was run. Spins and tensors are averaged over it, since the supercell and its k-point often have less symmetry than the defect. Where they split like nuclei by more than that, the group found is too low. A shell is the nuclei of one element that lie about as far from the defect's middle and whose principal values match within about 5% of the largest, by symmetry or by chance. Its values are their mean, and its place, neighbours and axis are those of one of them. Only the defect's own atoms, those with the most spin and the most strongly coupled are given, and none that lies nearly as close to the defect's image in the next cell. The values are for one frozen structure, whose spin can be gathered on fewer atoms than ESR finds. A real centre that hops or tunnels between like distortions shows their average, and one on another of the host's sites may differ.", "approximate_point_group": "C1", "shells": [{"nucleus": "¹⁰⁷Ag", "count": 1, "role": "the defect's own", "place_Å": "0.00 0.00 0.00", "from_the_nearest_atom_with_the_most_spin_Å": 2.17, "neighbours": "4 N at 2.12 to 2.17 Å", "spin_on_each_atom": {"HSE06": 0.464, "DD-PBE0": 0.465, "r²SCAN": 0.467, "PBEsol": 0.468, "PBEsol on the mesh": 0.472}, "spin_in_its_sphere_in_HSE06": {"s": -0.012, "p": 0.025, "d": 0.41, "f": 0.001}, "isotropic_a_MHz": {"HSE06": 80.2, "DD-PBE0": 79.1, "r²SCAN": 60.5, "PBEsol": 29.9, "PBEsol on the mesh": 29.9}, "core's_part_of_a_in_HSE06_MHz": 9.02, "axial_b_MHz": {"HSE06": 6.63, "DD-PBE0": 6.63, "r²SCAN": 5.91, "PBEsol": 5.74, "PBEsol on the mesh": 5.5}, "principal_values_in_HSE06_MHz": [93.5, 78.1, 69.2], "axis_of_b_in_HSE06": "-0.15 0.96 -0.22"}, {"nucleus": "¹⁴N", "count": 1, "role": "the one with the most spin in HSE06", "place_Å": "-1.79 -1.06 -0.61", "neighbours": "3 Al at 1.87 to 1.89 Å and 1 Ag at 2.17 Å", "spin_on_each_atom": {"HSE06": 0.471, "DD-PBE0": 0.469, "r²SCAN": 0.441, "PBEsol": 0.388, "PBEsol on the mesh": 0.392}, "spin_in_its_sphere_in_HSE06": {"s": 0.013, "p": 0.318}, "isotropic_a_MHz": {"HSE06": 10.1, "DD-PBE0": 9.79, "r²SCAN": 15.7, "PBEsol": 6.89, "PBEsol on the mesh": 7.26}, "core's_part_of_a_in_HSE06_MHz": -11.7, "axial_b_MHz": {"HSE06": 11.3, "DD-PBE0": 11.3, "r²SCAN": 10.7, "PBEsol": 8.88, "PBEsol on the mesh": 9.02}, "principal_values_in_HSE06_MHz": [32.8, -1.75, -0.71], "axis_of_b_in_HSE06": "0.85 0.41 0.33", "quadrupole_coupling_eQVzz/h_MHz": {"HSE06": 4.15, "DD-PBE0": 4.13, "r²SCAN": 3.85, "PBEsol": 3.45, "PBEsol on the mesh": 3.52}, "η_in_HSE06": 0.08}, {"nucleus": "¹⁴N", "count": 1, "place_Å": "-0.05 -0.05 2.16", "from_the_nearest_atom_with_the_most_spin_Å": 3.42, "neighbours": "3 Al at 1.88 Å and 1 Ag at 2.17 Å", "spin_on_each_atom": {"HSE06": 0.428, "DD-PBE0": 0.426, "r²SCAN": 0.401, "PBEsol": 0.36, "PBEsol on the mesh": 0.363}, "spin_in_its_sphere_in_HSE06": {"s": 0.013, "p": 0.291}, "isotropic_a_MHz": {"HSE06": 10.8, "DD-PBE0": 10.5, "r²SCAN": 15.6, "PBEsol": 7.75, "PBEsol on the mesh": 7.93}, "core's_part_of_a_in_HSE06_MHz": -10.8, "axial_b_MHz": {"HSE06": 10.3, "DD-PBE0": 10.3, "r²SCAN": 9.7, "PBEsol": 8.17, "PBEsol on the mesh": 8.25}, "principal_values_in_HSE06_MHz": [31.4, 1.06, -0.09], "axis_of_b_in_HSE06": "0.00 0.02 1.00", "quadrupole_coupling_eQVzz/h_MHz": {"HSE06": 3.79, "DD-PBE0": 3.77, "r²SCAN": 3.5, "PBEsol": 3.22, "PBEsol on the mesh": 3.21}, "η_in_HSE06": 0.04}, {"nucleus": "¹⁴N", "count": 1, "place_Å": "1.70 -1.11 -0.60", "from_the_nearest_atom_with_the_most_spin_Å": 3.49, "neighbours": "3 Al at 1.83 to 1.87 Å and 1 Ag at 2.12 Å", "spin_on_each_atom": {"HSE06": 0.265, "DD-PBE0": 0.265, "r²SCAN": 0.25, "PBEsol": 0.239, "PBEsol on the mesh": 0.225}, "spin_in_its_sphere_in_HSE06": {"s": 0.007, "p": 0.182}, "isotropic_a_MHz": {"HSE06": 5.59, "DD-PBE0": 5.44, "r²SCAN": 7.9, "PBEsol": 3.28, "PBEsol on the mesh": 3.09}, "core's_part_of_a_in_HSE06_MHz": -6.75, "axial_b_MHz": {"HSE06": 6.1, "DD-PBE0": 6.1, "r²SCAN": 5.61, "PBEsol": 4.96, "PBEsol on the mesh": 4.64}, "principal_values_in_HSE06_MHz": [17.8, -1.31, 0.27], "axis_of_b_in_HSE06": "0.89 -0.20 -0.40", "quadrupole_coupling_eQVzz/h_MHz": {"HSE06": 2.47, "DD-PBE0": 2.47, "r²SCAN": 2.25, "PBEsol": 2.17, "PBEsol on the mesh": 2.08}, "η_in_HSE06": 0.19}, {"nucleus": "²⁷Al", "count": 1, "place_Å": "-3.20 -0.02 0.07", "from_the_nearest_atom_with_the_most_spin_Å": 1.87, "neighbours": "4 N at 1.87 to 1.89 Å", "spin_on_each_atom": {"HSE06": 0.002, "DD-PBE0": 0.002, "r²SCAN": 0.001, "PBEsol": 0.005, "PBEsol on the mesh": 0.005}, "spin_in_its_sphere_in_HSE06": {"s": -0.002, "p": -0.003, "d": 0.004}, "isotropic_a_MHz": {"HSE06": -10.4, "DD-PBE0": -10.3, "r²SCAN": -10.0, "PBEsol": -7.72, "PBEsol on the mesh": -6.16}, "axial_b_MHz": {"HSE06": 0.5, "DD-PBE0": 0.5, "r²SCAN": 0.42, "PBEsol": 0.47, "PBEsol on the mesh": 0.38}, "principal_values_in_HSE06_MHz": [-11.0, -10.8, -9.39], "axis_of_b_in_HSE06": "0.78 -0.54 -0.31", "quadrupole_coupling_eQVzz/h_MHz": {"HSE06": -2.75, "DD-PBE0": -2.75, "r²SCAN": -2.68, "PBEsol": -2.73, "PBEsol on the mesh": -2.7}, "η_in_HSE06": 0.45}, {"nucleus": "²⁷Al", "count": 1, "place_Å": "-1.61 -2.79 0.07", "from_the_nearest_atom_with_the_most_spin_Å": 1.87, "neighbours": "4 N at 1.87 to 1.89 Å", "spin_on_each_atom": {"HSE06": -0.001, "DD-PBE0": -0.001, "r²SCAN": -0.001, "PBEsol": 0.002, "PBEsol on the mesh": 0.002}, "spin_in_its_sphere_in_HSE06": {"s": -0.002, "p": -0.003, "d": 0.003}, "isotropic_a_MHz": {"HSE06": -9.24, "DD-PBE0": -9.12, "r²SCAN": -9.09, "PBEsol": -6.96, "PBEsol on the mesh": -6.84}, "axial_b_MHz": {"HSE06": 0.27, "DD-PBE0": 0.28, "r²SCAN": 0.24, "PBEsol": 0.27, "PBEsol on the mesh": 0.29}, "principal_values_in_HSE06_MHz": [-9.68, -9.34, -8.69], "axis_of_b_in_HSE06": "-0.06 0.96 -0.28", "quadrupole_coupling_eQVzz/h_MHz": {"HSE06": -2.72, "DD-PBE0": -2.72, "r²SCAN": -2.66, "PBEsol": -2.72, "PBEsol on the mesh": -2.67}, "η_in_HSE06": 0.24}, {"nucleus": "²⁷Al", "count": 1, "place_Å": "-0.06 1.79 2.56", "from_the_nearest_atom_with_the_most_spin_Å": 4.6, "neighbours": "4 N at 1.88 to 1.90 Å", "spin_on_each_atom": {"HSE06": 0.0, "DD-PBE0": 0.0, "r²SCAN": -0.001, "PBEsol": 0.002, "PBEsol on the mesh": 0.002}, "spin_in_its_sphere_in_HSE06": {"s": -0.002, "p": -0.003, "d": 0.002}, "isotropic_a_MHz": {"HSE06": -8.28, "DD-PBE0": -8.19, "r²SCAN": -8.09, "PBEsol": -6.25, "PBEsol on the mesh": -6.05}, "axial_b_MHz": {"HSE06": 0.35, "DD-PBE0": 0.35, "r²SCAN": 0.29, "PBEsol": 0.31, "PBEsol on the mesh": 0.33}, "principal_values_in_HSE06_MHz": [-8.77, -8.48, -7.57], "axis_of_b_in_HSE06": "-0.04 0.97 0.25", "quadrupole_coupling_eQVzz/h_MHz": {"HSE06": 3.43, "DD-PBE0": 3.43, "r²SCAN": 3.3, "PBEsol": 3.34, "PBEsol on the mesh": 3.33}, "η_in_HSE06": 0.03}, {"nucleus": "²⁷Al", "count": 1, "place_Å": "1.53 -0.97 2.57", "from_the_nearest_atom_with_the_most_spin_Å": 4.59, "neighbours": "4 N at 1.88 to 1.90 Å", "spin_on_each_atom": {"HSE06": 0.0, "DD-PBE0": 0.0, "r²SCAN": 0.0, "PBEsol": 0.003, "PBEsol on the mesh": 0.003}, "spin_in_its_sphere_in_HSE06": {"s": -0.002, "p": -0.002, "d": 0.002}, "isotropic_a_MHz": {"HSE06": -7.48, "DD-PBE0": -7.37, "r²SCAN": -7.36, "PBEsol": -5.36, "PBEsol on the mesh": -5.46}, "axial_b_MHz": {"HSE06": 0.35, "DD-PBE0": 0.35, "r²SCAN": 0.32, "PBEsol": 0.41, "PBEsol on the mesh": 0.41}, "principal_values_in_HSE06_MHz": [-8.05, -7.6, -6.78], "axis_of_b_in_HSE06": "0.81 -0.53 0.24", "quadrupole_coupling_eQVzz/h_MHz": {"HSE06": 3.18, "DD-PBE0": 3.18, "r²SCAN": 3.07, "PBEsol": 3.12, "PBEsol on the mesh": 3.1}, "η_in_HSE06": 0.23}], "agreement_between_methods": {"about": "Each is against HSE06. The overlap is 1 − Σ|s − s′|/Σ(|s| + |s′|) over all atoms, and is 1 where their spins are the same. The counts and the mean are over the shells above that have a principal value of 5 MHz or more in HSE06, and the mean is of the changes' sizes, in the principal value whose axis lies nearest to that of HSE06's largest. DD-PBE0 has nearly HSE06's share of exact exchange in this host, so their agreement is little test.", "DD-PBE0": {"overlap_of_the_atoms'_spins": 1.0, "shells_with_the_same_sign_of_a": "8 of 8", "same_strongest_shell": true, "mean_change_in_the_largest_principal_value_percent": 1}, "r²SCAN": {"overlap_of_the_atoms'_spins": 0.96, "shells_with_the_same_sign_of_a": "8 of 8", "same_strongest_shell": true, "mean_change_in_the_largest_principal_value_percent": 8}, "PBEsol": {"overlap_of_the_atoms'_spins": 0.91, "shells_with_the_same_sign_of_a": "8 of 8", "same_strongest_shell": true, "mean_change_in_the_largest_principal_value_percent": 28}}, "host_crystal": {"space_group": "P6_3mc", "primitive_cell_Å": ["3.1071 0.0000 0.0000", "-1.5536 2.6908 0.0000", "0.0000 0.0000 4.9789"], "supercell_matrix": [[-4, 0, 0], [1, -2, 2], [2, 5, 0]], "nearest_image_Å": 12.4}, "run_times": ["a rough start in PBEsol or PBEsol+U, an HSE06 relaxation, and the couplings in HSE06 and then in the three other methods, and in PBEsol on a mesh, in VASP (160 atoms): 4,014 s on 16 vCPUs (Intel Xeon)."]}